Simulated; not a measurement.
{"formula": "BiSnTaO6", "space_group": "P-31c", "property": "band gap", "method": {"name": "HSE06, without phonons or spin–orbit coupling, but for the values that name the coupling", "program": "dft", "known_error": "In our tests on 25 oxides of early transition metals to which it gave 2 to 4 eV, HSE06 missed the measured gap, mostly an edge of absorption, by 0.4 eV on average, and was usually too wide."}, "notes": ["The change that spin–orbit coupling makes to the gap is from HSE06 made self-consistent with it."], "values": {"band_gap_eV": 3.27, "gap_type": "direct", "valence_top_at": "Γ", "conduction_bottom_at": "Γ", "least_direct_gap_eV": 3.27, "band_gap_with_spin_orbit_eV": 3.02, "least_direct_gap_with_spin_orbit_eV": 3.02}, "structure": {"cell": {"a": 5.369, "c": 9.865}, "sites": [["Bi", "2b", 0, 0, 0], ["Sn", "2c", "1/3", "2/3", 0.25], ["Ta", "2d", "2/3", "1/3", 0.25], ["O", "12i", 0.0097, 0.3707, 0.6392]], "relaxed_in": "r²SCAN", "starting_structure": "a calculated one from the Alexandria database"}, "ground_state": {"method": "r²SCAN", "program": "dft", "energy_above_hull_meV_per_atom": 87, "band_gap_eV": 2.51, "band_gap_with_spin_orbit_eV": 2.32, "magnetic_order": "none"}, "run_times": {"this_property": ["HSE06 single point with band energies (18 atoms, 48 k-points, bands at 2 k-points): 31 s on 16 vCPUs (AMD EPYC).", "HSE06 single point (18 atoms, 18 k-points): 13 s on 16 vCPUs (AMD EPYC).", "HSE06+SOC single point (18 atoms, 18 k-points): 57 s on 16 vCPUs (AMD EPYC).", "Together these used 27 vCPU-minutes."]}}